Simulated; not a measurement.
{"material": "amorphous P₂Zn₂O₇ on 4H-SiC", "family": "amorphous insulators on GaN and silicon carbide", "design": {"channel": "4H-SiC", "host": "P", "guest": "Zn", "share": 0.5, "nitrogen": 0}, "what": "one periodic stack of amorphous P₂Zn₂O₇ and 4H-SiC(0001), with two interfaces", "formula": "Zn20C120H24O82P20Si120", "method": "Quenched from the melt with the learned potential PET-MAD, and partly relaxed in r²SCAN with the channel's inner planes held. The barriers use this stack's line-up, HSE06 edges for the channel, and dielectric-dependent PBE0 edges for the vibrating glass. The channel is two mirrored halves, whose backs are capped with hydrogen and face each other across a gap.", "check_against_measurements": {"summary": "Barriers for holes were compared with 18 photoemission values from three groups, mostly of simple oxides on GaN. A change of insulator within one group's values was 0.63 eV off, against 1.03 eV for predicting no change, but among the metal oxides alone it was hardly better than predicting no change. Barriers for electrons failed the same check (1.6 eV off, no better than no change), and oxynitrides, the interface's own dipole and the other properties are unchecked.", "properties": {"barrier for holes": {"bar": "missed, with an error in a change of 0.63 eV, where 0.5 was allowed and predicting no change gives 1.03", "least_change_taken_as_resolved": "0.65 eV"}}, "failed": {"barrier for electrons": "an error in a change of 1.63 eV, against a bar of 0.50 and 1.60 for predicting no change"}}, "known_limit": "Against 12 measured cases on GaN and SiC, ten of this method's conduction edges were within about 0.8 eV, as often high as low. MgO's was about 3 eV too low, and that of an oxide of Al and Ti 1.5 eV too high. So a change in the barrier for electrons between insulators was no better than predicting none.", "caveats": ["By our own rule, a cell is partly crystallised if its cations' strongest Bragg peak is over half a perfect crystal's. Glassy ones have 0.15 to 0.4 of it, and some lie between.", "The hybrid's gaps of these glasses can miss those of real films by about 2 eV either way. Silica's is 9.9 eV against a measured 8.9 (Afanas'ev and Stesmans, 2000), and MgO's barriers on GaN are 2.3 eV for holes and 0.1 for electrons, against a measured 1.2 and 2.8 (Supardan and colleagues, 2019)."], "quench_ps": 14.4, "partly_crystallised": false, "strongest_bragg_peak_of_the_cations": 0.244, "barriers_ev": {"electrons": 2.404, "holes": 2.021}, "r2scan_gap_at_one_k_point_ev": 2.461, "largest_force_left_ev_angstrom": 0.3, "structure_from_learned_potential": {"lattice_angstrom": [[9.228, 5.328, 0.0], [-9.228, 5.328, 0.0], [0.0, 0.0, 47.559]], "sites_fractional": [["Si", 0.0058, 0.5044, 0.5767], ["Si", 0.1653, 0.8413, 0.5768], ["Si", 0.0006, 0.0096, 0.5774], ["Si", 0.1668, 0.3316, 0.5768], ["Si", 0.3371, 0.6726, 0.5763], ["Si", 0.3422, 0.1767, 0.5756], ["Si", 0.5052, 0.508, 0.5739], ["Si", 0.6715, 0.835, 0.5734], ["Si", 0.4977, 0.995, 0.5759], ["Si", 0.6624, 0.3291, 0.5767], ["Si", 0.8315, 0.6679, 0.5746], ["Si", 0.8316, 0.1711, 0.5772], ["C", 0.1701, 0.6738, 0.5636], ["C", 0.3355, 0.005, 0.5635], ["C", 0.1703, 0.1685, 0.5634], ["C", 0.3325, 0.5017, 0.5643], ["C", 0.5028, 0.8336, 0.5621], ["C", 0.5047, 0.3406, 0.5621], ["C", 0.6691, 0.6694, 0.5602], ["C", 0.8351, 0.0056, 0.5631], ["C", 0.663, 0.1648, 0.5631], ["C", 0.8334, 0.499, 0.5644], ["C", 0.9974, 0.8387, 0.5637], ["C", 0.0026, 0.3357, 0.5635], ["Si", 0.1673, 0.6679, 0.5236], ["Si", 0.3337, 0.0009, 0.5235], ["Si", 0.1669, 0.1665, 0.5234], ["Si", 0.3323, 0.5001, 0.5235], ["Si", 0.5003, 0.8334, 0.5227], ["Si", 0.5012, 0.3345, 0.5227], ["Si", 0.6672, 0.6669, 0.5218], ["Si", 0.834, 0.0013, 0.5233], ["Si", 0.6659, 0.1661, 0.5234], ["Si", 0.833, 0.4993, 0.5237], ["Si", 0.9994, 0.8348, 0.5235], ["Si", 0.0006, 0.3337, 0.5236], ["C", 0.1667, 0.5, 0.5101], ["C", 0.3333, 0.8333, 0.5101], ["C", 0.1667, 1.0, 0.5101], ["C", 0.3333, 0.3333, 0.5101], ["C", 0.5, 0.6667, 0.5101], ["C", 0.5, 0.1667, 0.5101], ["C", 0.6667, 0.5, 0.5101], ["C", 0.8333, 0.8333, 0.5101], ["C", 0.6667, 1.0, 0.5101], ["C", 0.8333, 0.3333, 0.5101], ["C", 0.0, 0.6667, 0.5101], ["C", 0.0, 0.1667, 0.5101], ["Si", 0.1667, 0.5, 0.4703], ["Si", 0.3333, 0.8333, 0.4703], ["Si", 0.1667, 1.0, 0.4703], ["Si", 0.3333, 0.3333, 0.4703], ["Si", 0.5, 0.6667, 0.4703], ["Si", 0.5, 0.1667, 0.4703], ["Si", 0.6667, 0.5, 0.4703], ["Si", 0.8333, 0.8333, 0.4703], ["Si", 0.6667, 1.0, 0.4703], ["Si", 0.8333, 0.3333, 0.4703], ["Si", 0.0, 0.6667, 0.4703], ["Si", 0.0, 0.1667, 0.4703], ["C", 0.1667, 0.6667, 0.4571], ["C", 0.3333, 0.0, 0.4571], ["C", 0.1667, 0.1667, 0.4571], ["C", 0.3333, 0.5, 0.4571], ["C", 0.5, 0.8333, 0.4571], ["C", 0.5, 0.3333, 0.4571], ["C", 0.6667, 0.6667, 0.4571], ["C", 0.8333, 0.0, 0.4571], ["C", 0.6667, 0.1667, 0.4571], ["C", 0.8333, 0.5, 0.4571], ["C", 0.0, 0.8333, 0.4571], ["C", 0.0, 0.3333, 0.4571], ["Si", 0.1667, 0.6667, 0.4174], ["Si", 0.3333, 0.0, 0.4174], ["Si", 0.1667, 0.1667, 0.4174], ["Si", 0.3333, 0.5, 0.4174], ["Si", 0.5, 0.8333, 0.4174], ["Si", 0.5, 0.3333, 0.4174], ["Si", 0.6667, 0.6667, 0.4174], ["Si", 0.8333, 0.0, 0.4174], ["Si", 0.6667, 0.1667, 0.4174], ["Si", 0.8333, 0.5, 0.4174], ["Si", 0.0, 0.8333, 0.4174], ["Si", 0.0, 0.3333, 0.4174], ["C", 1.0, 0.5, 0.4043], ["C", 0.1667, 0.8333, 0.4043], ["C", 0.0, 0.0, 0.4043], ["C", 0.1667, 0.3333, 0.4043], ["C", 0.3333, 0.6667, 0.4043], ["C", 0.3333, 0.1667, 0.4043], ["C", 0.5, 0.5, 0.4043], ["C", 0.6667, 0.8333, 0.4043], ["C", 0.5, 1.0, 0.4043], ["C", 0.6667, 0.3333, 0.4043], ["C", 0.8333, 0.6667, 0.4043], ["C", 0.8333, 0.1667, 0.4043], ["Si", 1.0, 0.5, 0.3644], ["Si", 0.1667, 0.8333, 0.3644], ["Si", 0.0, 0.0, 0.3644], ["Si", 0.1667, 0.3333, 0.3644], ["Si", 0.3333, 0.6667, 0.3644], ["Si", 0.3333, 0.1667, 0.3644], ["Si", 0.5, 0.5, 0.3644], ["Si", 0.6667, 0.8333, 0.3644], ["Si", 0.5, 1.0, 0.3644], ["Si", 0.6667, 0.3333, 0.3644], ["Si", 0.8333, 0.6667, 0.3644], ["Si", 0.8333, 0.1667, 0.3644], ["C", 0.1667, 0.6667, 0.3512], ["C", 0.3333, 0.0, 0.3512], ["C", 0.1667, 0.1667, 0.3512], ["C", 0.3333, 0.5, 0.3512], ["C", 0.5, 0.8333, 0.3512], ["C", 0.5, 0.3333, 0.3512], ["C", 0.6667, 0.6667, 0.3512], ["C", 0.8333, 0.0, 0.3512], ["C", 0.6667, 0.1667, 0.3512], ["C", 0.8333, 0.5, 0.3512], ["C", 0.0, 0.8333, 0.3512], ["C", 0.0, 0.3333, 0.3512], ["H", 0.1667, 0.6667, 0.3287], ["H", 0.3333, 0.0, 0.3287], ["H", 0.1667, 0.1667, 0.3287], ["H", 0.3333, 0.5, 0.3287], ["H", 0.5, 0.8333, 0.3287], ["H", 0.5, 0.3333, 0.3287], ["H", 0.6667, 0.6667, 0.3287], ["H", 0.8333, 0.0, 0.3287], ["H", 0.6667, 0.1667, 0.3287], ["H", 0.8333, 0.5, 0.3287], ["H", 0.0, 0.8333, 0.3287], ["H", 0.0, 0.3333, 0.3287], ["Si", 0.0031, 0.5039, 0.9987], ["Si", 0.171, 0.8336, 0.9983], ["Si", 0.998, 0.0047, 0.0013], ["Si", 0.1706, 0.3423, 0.0007], ["Si", 0.3337, 0.6684, 0.0021], ["Si", 0.33, 0.1657, 0.9985], ["Si", 0.497, 0.5028, 0.0003], ["Si", 0.67, 0.8409, 0.0011], ["Si", 0.5034, 0.0076, 0.9989], ["Si", 0.6707, 0.336, 0.9976], ["Si", 0.8353, 0.6704, 0.9983], ["Si", 0.8343, 0.1702, 0.0028], ["C", 0.168, 0.6681, 0.0137], ["C", 0.3349, 0.0036, 0.0125], ["C", 0.1672, 0.1713, 0.0124], ["C", 0.335, 0.5036, 0.0151], ["C", 0.5013, 0.838, 0.0126], ["C", 0.4999, 0.3347, 0.0109], ["C", 0.6672, 0.6699, 0.0118], ["C", 0.8336, 0.0028, 0.0154], ["C", 0.6679, 0.1709, 0.0134], ["C", 0.8344, 0.504, 0.012], ["C", 0.0023, 0.8372, 0.0116], ["C", 0.0021, 0.3366, 0.0133], ["Si", 0.1666, 0.6668, 0.053], ["Si", 0.3336, 0.0008, 0.0524], ["Si", 0.167, 0.1674, 0.0528], ["Si", 0.3334, 0.5004, 0.0539], ["Si", 0.5001, 0.8345, 0.0529], ["Si", 0.5, 0.3331, 0.052], ["Si", 0.6669, 0.667, 0.0526], ["Si", 0.8333, 0.0002, 0.0541], ["Si", 0.6664, 0.1676, 0.053], ["Si", 0.8335, 0.5008, 0.0521], ["Si", 0.0004, 0.8335, 0.0523], ["Si", 0.0007, 0.3343, 0.0531], ["C", 0.1667, 0.5, 0.0661], ["C", 0.3333, 0.8333, 0.0661], ["C", 0.1667, 1.0, 0.0661], ["C", 0.3333, 0.3333, 0.0661], ["C", 0.5, 0.6667, 0.0661], ["C", 0.5, 0.1667, 0.0661], ["C", 0.6667, 0.5, 0.0661], ["C", 0.8333, 0.8333, 0.0661], ["C", 0.6667, 1.0, 0.0661], ["C", 0.8333, 0.3333, 0.0661], ["C", 0.0, 0.6667, 0.0661], ["C", 0.0, 0.1667, 0.0661], ["Si", 0.1667, 0.5, 0.1059], ["Si", 0.3333, 0.8333, 0.1059], ["Si", 0.1667, 1.0, 0.1059], ["Si", 0.3333, 0.3333, 0.1059], ["Si", 0.5, 0.6667, 0.1059], ["Si", 0.5, 0.1667, 0.1059], ["Si", 0.6667, 0.5, 0.1059], ["Si", 0.8333, 0.8333, 0.1059], ["Si", 0.6667, 1.0, 0.1059], ["Si", 0.8333, 0.3333, 0.1059], ["Si", 0.0, 0.6667, 0.1059], ["Si", 0.0, 0.1667, 0.1059], ["C", 0.1667, 0.6667, 0.1191], ["C", 0.3333, 0.0, 0.1191], ["C", 0.1667, 0.1667, 0.1191], ["C", 0.3333, 0.5, 0.1191], ["C", 0.5, 0.8333, 0.1191], ["C", 0.5, 0.3333, 0.1191], ["C", 0.6667, 0.6667, 0.1191], ["C", 0.8333, 0.0, 0.1191], ["C", 0.6667, 0.1667, 0.1191], ["C", 0.8333, 0.5, 0.1191], ["C", 0.0, 0.8333, 0.1191], ["C", 0.0, 0.3333, 0.1191], ["Si", 0.1667, 0.6667, 0.1588], ["Si", 0.3333, 0.0, 0.1588], ["Si", 0.1667, 0.1667, 0.1588], ["Si", 0.3333, 0.5, 0.1588], ["Si", 0.5, 0.8333, 0.1588], ["Si", 0.5, 0.3333, 0.1588], ["Si", 0.6667, 0.6667, 0.1588], ["Si", 0.8333, 0.0, 0.1588], ["Si", 0.6667, 0.1667, 0.1588], ["Si", 0.8333, 0.5, 0.1588], ["Si", 0.0, 0.8333, 0.1588], ["Si", 0.0, 0.3333, 0.1588], ["C", 1.0, 0.5, 0.1719], ["C", 0.1667, 0.8333, 0.1719], ["C", 0.0, 0.0, 0.1719], ["C", 0.1667, 0.3333, 0.1719], ["C", 0.3333, 0.6667, 0.1719], ["C", 0.3333, 0.1667, 0.1719], ["C", 0.5, 0.5, 0.1719], ["C", 0.6667, 0.8333, 0.1719], ["C", 0.5, 1.0, 0.1719], ["C", 0.6667, 0.3333, 0.1719], ["C", 0.8333, 0.6667, 0.1719], ["C", 0.8333, 0.1667, 0.1719], ["Si", 1.0, 0.5, 0.2118], ["Si", 0.1667, 0.8333, 0.2118], ["Si", 0.0, 0.0, 0.2118], ["Si", 0.1667, 0.3333, 0.2118], ["Si", 0.3333, 0.6667, 0.2118], ["Si", 0.3333, 0.1667, 0.2118], ["Si", 0.5, 0.5, 0.2118], ["Si", 0.6667, 0.8333, 0.2118], ["Si", 0.5, 1.0, 0.2118], ["Si", 0.6667, 0.3333, 0.2118], ["Si", 0.8333, 0.6667, 0.2118], ["Si", 0.8333, 0.1667, 0.2118], ["C", 0.1667, 0.6667, 0.225], ["C", 0.3333, 0.0, 0.225], ["C", 0.1667, 0.1667, 0.225], ["C", 0.3333, 0.5, 0.225], ["C", 0.5, 0.8333, 0.225], ["C", 0.5, 0.3333, 0.225], ["C", 0.6667, 0.6667, 0.225], ["C", 0.8333, 0.0, 0.225], ["C", 0.6667, 0.1667, 0.225], ["C", 0.8333, 0.5, 0.225], ["C", 0.0, 0.8333, 0.225], ["C", 0.0, 0.3333, 0.225], ["H", 0.1667, 0.6667, 0.2475], ["H", 0.3333, 0.0, 0.2475], ["H", 0.1667, 0.1667, 0.2475], ["H", 0.3333, 0.5, 0.2475], ["H", 0.5, 0.8333, 0.2475], ["H", 0.5, 0.3333, 0.2475], ["H", 0.6667, 0.6667, 0.2475], ["H", 0.8333, 0.0, 0.2475], ["H", 0.6667, 0.1667, 0.2475], ["H", 0.8333, 0.5, 0.2475], ["H", 0.0, 0.8333, 0.2475], ["H", 0.0, 0.3333, 0.2475], ["Zn", 0.0666, 0.3791, 0.8518], ["O", 0.9674, 0.3845, 0.7057], ["O", 0.5406, 0.3855, 0.6501], ["Zn", 0.231, 0.9777, 0.6457], ["Zn", 0.7417, 0.0696, 0.7777], ["P", 0.9113, 0.8866, 0.8541], ["O", 0.6985, 0.8762, 0.9662], ["O", 0.8321, 0.7213, 0.6961], ["O", 0.3407, 0.0458, 0.8698], ["O", 0.0882, 0.9073, 0.7099], ["Zn", 0.639, 0.3802, 0.8385], ["O", 0.6753, 0.4971, 0.7631], ["O", 0.4586, 0.2489, 0.9212], ["O", 0.2024, 0.0911, 0.8139], ["O", 0.783, 0.8623, 0.8722], ["O", 0.1942, 0.2011, 0.9204], ["O", 0.7943, 0.2465, 0.7973], ["Zn", 0.1028, 0.3213, 0.6952], ["O", 0.5085, 0.4382, 0.7094], ["O", 0.6993, 0.2899, 0.8633], ["P", 0.4265, 0.5247, 0.7152], ["Zn", 0.0057, 0.0379, 0.9061], ["O", 0.0014, 0.0446, 0.6122], ["P", 0.8305, 0.3124, 0.8802], ["O", 0.906, 0.7241, 0.7766], ["O", 0.1853, 0.1377, 0.6502], ["P", 0.8312, 0.7002, 0.9309], ["P", 0.8333, 0.0173, 0.9545], ["O", 0.757, 0.43, 0.7008], ["O", 0.2973, 0.47, 0.6951], ["P", 0.0925, 0.1778, 0.6333], ["O", 0.1802, 0.0299, 0.765], ["O", 0.4481, 0.3429, 0.8456], ["P", 0.8082, 0.5662, 0.783], ["O", 0.1519, 0.8512, 0.6101], ["P", 0.3352, 0.5126, 0.9521], ["O", 0.1803, 0.8236, 0.9652], ["O", 0.2856, 0.8034, 0.6486], ["O", 0.9275, 0.4828, 0.6605], ["O", 0.3384, 0.5274, 0.9218], ["O", 0.4444, 0.9626, 0.9103], ["Zn", 0.6588, 0.5426, 0.681], ["Zn", 0.5546, 0.8444, 0.6902], ["O", 0.5383, 0.8488, 0.6502], ["O", 0.9713, 0.0181, 0.9667], ["O", 0.017, 0.5101, 0.6106], ["O", 0.6686, 0.6812, 0.6523], ["P", 0.4161, 0.8276, 0.6318], ["O", 0.6293, 0.0208, 0.7106], ["O", 0.7603, 0.5264, 0.8131], ["O", 0.2398, 0.0, 0.9198], ["O", 0.5098, 0.0119, 0.9648], ["O", 0.0385, 0.4514, 0.8148], ["P", 0.304, 0.1625, 0.9307], ["P", 0.9902, 0.7759, 0.6927], ["O", 0.4463, 0.1157, 0.6482], ["P", 0.4005, 0.4613, 0.8423], ["O", 0.3036, 0.1519, 0.964], ["O", 0.7798, 0.2797, 0.9116], ["O", 0.4376, 0.5256, 0.8128], ["P", 0.4989, 0.2557, 0.6325], ["Zn", 0.9892, 0.9142, 0.7921], ["O", 0.0148, 0.2287, 0.6539], ["O", 0.6787, 0.6658, 0.9234], ["O", 0.9053, 0.4923, 0.7743], ["P", 0.5207, 0.0138, 0.7326], ["O", 0.921, 0.0739, 0.7717], ["Zn", 0.3429, 0.8504, 0.945], ["O", 0.2015, 0.7892, 0.8912], ["P", 0.3089, 0.9484, 0.8948], ["P", 0.9363, 0.3819, 0.791], ["O", 0.6803, 0.8129, 0.6079], ["P", 0.257, 0.1595, 0.7854], ["Zn", 0.069, 0.672, 0.6368], ["O", 0.4148, 0.2619, 0.7809], ["O", 0.9505, 0.8473, 0.9226], ["Zn", 0.9974, 0.6681, 0.8832], ["O", 0.0115, 0.4992, 0.9656], ["O", 0.0424, 0.8063, 0.6616], ["O", 0.8037, 0.6654, 0.6095], ["O", 0.8326, 0.1511, 0.9678], ["O", 0.0166, 0.6425, 0.7024], ["O", 0.8657, 0.5885, 0.9172], ["O", 0.1683, 0.3118, 0.6118], ["Zn", 0.2517, 0.152, 0.8535], ["O", 0.83, 0.6734, 0.9639], ["O", 0.371, 0.2143, 0.6095], ["Zn", 0.252, 0.9726, 0.733], ["O", 0.6341, 0.3003, 0.6112], ["O", 0.075, 0.2095, 0.7295], ["O", 0.9634, 0.4708, 0.8766], ["O", 0.1995, 0.3774, 0.9661], ["O", 0.562, 0.9902, 0.7625], ["O", 0.1812, 0.2576, 0.779], ["Zn", 0.5848, 0.1682, 0.933], ["Zn", 0.4765, 0.4752, 0.7772], ["O", 0.235, 0.3631, 0.8475], ["O", 0.3415, 0.654, 0.9667], ["O", 0.8258, 0.1774, 0.6103], ["O", 0.4702, 0.5793, 0.8641], ["O", 0.3849, 0.5065, 0.7462], ["O", 0.5317, 0.5418, 0.6083], ["O", 0.4761, 0.9583, 0.61], ["O", 0.5006, 0.1494, 0.732], ["O", 0.0467, 0.0283, 0.8667], ["O", 0.8871, 0.9181, 0.8237], ["P", 0.6696, 0.674, 0.6216], ["O", 0.5377, 0.6815, 0.7075], ["Zn", 0.914, 0.3315, 0.6357], ["Zn", 0.6066, 0.355, 0.7314], ["Zn", 0.8593, 0.4332, 0.9403], ["O", 0.3599, 0.6908, 0.6111], ["O", 0.8945, 0.2209, 0.8694], ["O", 0.0143, 0.3441, 0.7658], ["Zn", 0.6241, 0.6927, 0.8874], ["P", 0.9137, 0.4775, 0.6932], ["O", 0.3674, 0.8875, 0.7258], ["P", 0.0458, 0.2162, 0.7598], ["O", 0.8359, 0.0306, 0.9236], ["O", 0.469, 0.508, 0.9658], ["O", 0.6788, 0.3281, 0.9639], ["O", 0.9406, 0.76, 0.8553]]}, "structure_after_r2scan": {"lattice_angstrom": [[9.228, 5.328, 0.0], [-9.228, 5.328, 0.0], [0.0, 0.0, 47.559]], "sites_fractional": [["Si", 0.0036, 0.5001, 0.5773], ["Si", 0.1623, 0.8362, 0.5775], ["Si", 0.9982, 0.0039, 0.5767], ["Si", 0.1639, 0.3262, 0.5774], ["Si", 0.3342, 0.6683, 0.5762], ["Si", 0.3398, 0.1728, 0.5757], ["Si", 0.5032, 0.505, 0.5744], ["Si", 0.67, 0.8322, 0.5736], ["Si", 0.4961, 0.9912, 0.5762], ["Si", 0.6603, 0.3254, 0.5768], ["Si", 0.8296, 0.6647, 0.575], ["Si", 0.8291, 0.1661, 0.5769], ["C", 0.1675, 0.6698, 0.5638], ["C", 0.3333, 0.001, 0.564], ["C", 0.1685, 0.1651, 0.5633], ["C", 0.3301, 0.4974, 0.5647], ["C", 0.5011, 0.8303, 0.5622], ["C", 0.5028, 0.3377, 0.5623], ["C", 0.6675, 0.6664, 0.5604], ["C", 0.8334, 0.0018, 0.5627], ["C", 0.6612, 0.1616, 0.5632], ["C", 0.8318, 0.4962, 0.5648], ["C", 0.9958, 0.8344, 0.5637], ["C", 0.0008, 0.3322, 0.5638], ["Si", 0.1669, 0.6673, 0.5238], ["Si", 0.3333, 0.0002, 0.5237], ["Si", 0.1667, 0.1661, 0.5234], ["Si", 0.3318, 0.4991, 0.5237], ["Si", 0.5002, 0.833, 0.5229], ["Si", 0.501, 0.3342, 0.5229], ["Si", 0.667, 0.6665, 0.522], ["Si", 0.8335, 0.0005, 0.5232], ["Si", 0.6653, 0.1654, 0.5235], ["Si", 0.8327, 0.4987, 0.5239], ["Si", 0.999, 0.8338, 0.5236], ["Si", 0.0004, 0.3331, 0.5239], ["C", 0.1667, 0.5, 0.5101], ["C", 0.3333, 0.8333, 0.5101], ["C", 0.1667, 1.0, 0.5101], ["C", 0.3333, 0.3333, 0.5101], ["C", 0.5, 0.6667, 0.5101], ["C", 0.5, 0.1667, 0.5101], ["C", 0.6667, 0.5, 0.5101], ["C", 0.8333, 0.8333, 0.5101], ["C", 0.6667, 1.0, 0.5101], ["C", 0.8333, 0.3333, 0.5101], ["C", 0.0, 0.6667, 0.5101], ["C", 0.0, 0.1667, 0.5101], ["Si", 0.1667, 0.5, 0.4703], ["Si", 0.3333, 0.8333, 0.4703], ["Si", 0.1667, 1.0, 0.4703], ["Si", 0.3333, 0.3333, 0.4703], ["Si", 0.5, 0.6667, 0.4703], ["Si", 0.5, 0.1667, 0.4703], ["Si", 0.6667, 0.5, 0.4703], ["Si", 0.8333, 0.8333, 0.4703], ["Si", 0.6667, 1.0, 0.4703], ["Si", 0.8333, 0.3333, 0.4703], ["Si", 0.0, 0.6667, 0.4703], ["Si", 0.0, 0.1667, 0.4703], ["C", 0.1667, 0.6667, 0.4571], ["C", 0.3333, 0.0, 0.4571], ["C", 0.1667, 0.1667, 0.4571], ["C", 0.3333, 0.5, 0.4571], ["C", 0.5, 0.8333, 0.4571], ["C", 0.5, 0.3333, 0.4571], ["C", 0.6667, 0.6667, 0.4571], ["C", 0.8333, 0.0, 0.4571], ["C", 0.6667, 0.1667, 0.4571], ["C", 0.8333, 0.5, 0.4571], ["C", 0.0, 0.8333, 0.4571], ["C", 0.0, 0.3333, 0.4571], ["Si", 0.1667, 0.6667, 0.4174], ["Si", 0.3333, 0.0, 0.4174], ["Si", 0.1667, 0.1667, 0.4174], ["Si", 0.3333, 0.5, 0.4174], ["Si", 0.5, 0.8333, 0.4174], ["Si", 0.5, 0.3333, 0.4174], ["Si", 0.6667, 0.6667, 0.4174], ["Si", 0.8333, 0.0, 0.4174], ["Si", 0.6667, 0.1667, 0.4174], ["Si", 0.8333, 0.5, 0.4174], ["Si", 0.0, 0.8333, 0.4174], ["Si", 0.0, 0.3333, 0.4174], ["C", 1.0, 0.5, 0.4043], ["C", 0.1667, 0.8333, 0.4043], ["C", 0.0, 0.0, 0.4043], ["C", 0.1667, 0.3333, 0.4043], ["C", 0.3333, 0.6667, 0.4043], ["C", 0.3333, 0.1667, 0.4043], ["C", 0.5, 0.5, 0.4043], ["C", 0.6667, 0.8333, 0.4043], ["C", 0.5, 1.0, 0.4043], ["C", 0.6667, 0.3333, 0.4043], ["C", 0.8333, 0.6667, 0.4043], ["C", 0.8333, 0.1667, 0.4043], ["Si", 1.0, 0.5, 0.3644], ["Si", 0.1667, 0.8333, 0.3644], ["Si", 0.0, 0.0, 0.3644], ["Si", 0.1667, 0.3333, 0.3644], ["Si", 0.3333, 0.6667, 0.3644], ["Si", 0.3333, 0.1667, 0.3644], ["Si", 0.5, 0.5, 0.3644], ["Si", 0.6667, 0.8333, 0.3644], ["Si", 0.5, 1.0, 0.3644], ["Si", 0.6667, 0.3333, 0.3644], ["Si", 0.8333, 0.6667, 0.3644], ["Si", 0.8333, 0.1667, 0.3644], ["C", 0.1667, 0.6667, 0.3512], ["C", 0.3333, 0.0, 0.3512], ["C", 0.1667, 0.1667, 0.3512], ["C", 0.3333, 0.5, 0.3512], ["C", 0.5, 0.8333, 0.3512], ["C", 0.5, 0.3333, 0.3512], ["C", 0.6667, 0.6667, 0.3512], ["C", 0.8333, 0.0, 0.3512], ["C", 0.6667, 0.1667, 0.3512], ["C", 0.8333, 0.5, 0.3512], ["C", 0.0, 0.8333, 0.3512], ["C", 0.0, 0.3333, 0.3512], ["H", 0.1667, 0.6667, 0.3287], ["H", 0.3333, 0.0, 0.3287], ["H", 0.1667, 0.1667, 0.3287], ["H", 0.3333, 0.5, 0.3287], ["H", 0.5, 0.8333, 0.3287], ["H", 0.5, 0.3333, 0.3287], ["H", 0.6667, 0.6667, 0.3287], ["H", 0.8333, 0.0, 0.3287], ["H", 0.6667, 0.1667, 0.3287], ["H", 0.8333, 0.5, 0.3287], ["H", 0.0, 0.8333, 0.3287], ["H", 0.0, 0.3333, 0.3287], ["Si", 0.0022, 0.5011, 0.9989], ["Si", 0.1701, 0.8306, 0.9986], ["Si", 0.997, 0.0016, 0.0012], ["Si", 0.1697, 0.3392, 0.0007], ["Si", 0.3327, 0.6653, 0.0023], ["Si", 0.3283, 0.1619, 0.9982], ["Si", 0.4967, 0.5001, 0.0004], ["Si", 0.6685, 0.8372, 0.0016], ["Si", 0.5021, 0.0042, 0.9994], ["Si", 0.6694, 0.3328, 0.9979], ["Si", 0.8339, 0.6673, 0.9981], ["Si", 0.8331, 0.1667, 0.0026], ["C", 0.1672, 0.6653, 0.0139], ["C", 0.3337, 0.0013, 0.0127], ["C", 0.1664, 0.1686, 0.0122], ["C", 0.3342, 0.5008, 0.0151], ["C", 0.5002, 0.8348, 0.0129], ["C", 0.4985, 0.3317, 0.0108], ["C", 0.6666, 0.6671, 0.012], ["C", 0.8329, 0.0003, 0.0155], ["C", 0.6675, 0.1683, 0.0136], ["C", 0.8335, 0.5018, 0.012], ["C", 0.0009, 0.8344, 0.0115], ["C", 0.001, 0.3335, 0.0132], ["Si", 0.1664, 0.6663, 0.053], ["Si", 0.3334, 0.0004, 0.0523], ["Si", 0.1667, 0.167, 0.0526], ["Si", 0.3331, 0.4999, 0.0538], ["Si", 0.4998, 0.8338, 0.053], ["Si", 0.4997, 0.3324, 0.0519], ["Si", 0.6668, 0.6664, 0.0525], ["Si", 0.8332, 0.9999, 0.0541], ["Si", 0.6664, 0.1672, 0.0529], ["Si", 0.8333, 0.5004, 0.052], ["Si", 0.0002, 0.833, 0.0521], ["Si", 0.0004, 0.3336, 0.0529], ["C", 0.1667, 0.5, 0.0661], ["C", 0.3333, 0.8333, 0.0661], ["C", 0.1667, 1.0, 0.0661], ["C", 0.3333, 0.3333, 0.0661], ["C", 0.5, 0.6667, 0.0661], ["C", 0.5, 0.1667, 0.0661], ["C", 0.6667, 0.5, 0.0661], ["C", 0.8333, 0.8333, 0.0661], ["C", 0.6667, 1.0, 0.0661], ["C", 0.8333, 0.3333, 0.0661], ["C", 0.0, 0.6667, 0.0661], ["C", 0.0, 0.1667, 0.0661], ["Si", 0.1667, 0.5, 0.1059], ["Si", 0.3333, 0.8333, 0.1059], ["Si", 0.1667, 1.0, 0.1059], ["Si", 0.3333, 0.3333, 0.1059], ["Si", 0.5, 0.6667, 0.1059], ["Si", 0.5, 0.1667, 0.1059], ["Si", 0.6667, 0.5, 0.1059], ["Si", 0.8333, 0.8333, 0.1059], ["Si", 0.6667, 1.0, 0.1059], ["Si", 0.8333, 0.3333, 0.1059], ["Si", 0.0, 0.6667, 0.1059], ["Si", 0.0, 0.1667, 0.1059], ["C", 0.1667, 0.6667, 0.1191], ["C", 0.3333, 0.0, 0.1191], ["C", 0.1667, 0.1667, 0.1191], ["C", 0.3333, 0.5, 0.1191], ["C", 0.5, 0.8333, 0.1191], ["C", 0.5, 0.3333, 0.1191], ["C", 0.6667, 0.6667, 0.1191], ["C", 0.8333, 0.0, 0.1191], ["C", 0.6667, 0.1667, 0.1191], ["C", 0.8333, 0.5, 0.1191], ["C", 0.0, 0.8333, 0.1191], ["C", 0.0, 0.3333, 0.1191], ["Si", 0.1667, 0.6667, 0.1588], ["Si", 0.3333, 0.0, 0.1588], ["Si", 0.1667, 0.1667, 0.1588], ["Si", 0.3333, 0.5, 0.1588], ["Si", 0.5, 0.8333, 0.1588], ["Si", 0.5, 0.3333, 0.1588], ["Si", 0.6667, 0.6667, 0.1588], ["Si", 0.8333, 0.0, 0.1588], ["Si", 0.6667, 0.1667, 0.1588], ["Si", 0.8333, 0.5, 0.1588], ["Si", 0.0, 0.8333, 0.1588], ["Si", 0.0, 0.3333, 0.1588], ["C", 1.0, 0.5, 0.1719], ["C", 0.1667, 0.8333, 0.1719], ["C", 0.0, 0.0, 0.1719], ["C", 0.1667, 0.3333, 0.1719], ["C", 0.3333, 0.6667, 0.1719], ["C", 0.3333, 0.1667, 0.1719], ["C", 0.5, 0.5, 0.1719], ["C", 0.6667, 0.8333, 0.1719], ["C", 0.5, 1.0, 0.1719], ["C", 0.6667, 0.3333, 0.1719], ["C", 0.8333, 0.6667, 0.1719], ["C", 0.8333, 0.1667, 0.1719], ["Si", 1.0, 0.5, 0.2118], ["Si", 0.1667, 0.8333, 0.2118], ["Si", 0.0, 0.0, 0.2118], ["Si", 0.1667, 0.3333, 0.2118], ["Si", 0.3333, 0.6667, 0.2118], ["Si", 0.3333, 0.1667, 0.2118], ["Si", 0.5, 0.5, 0.2118], ["Si", 0.6667, 0.8333, 0.2118], ["Si", 0.5, 1.0, 0.2118], ["Si", 0.6667, 0.3333, 0.2118], ["Si", 0.8333, 0.6667, 0.2118], ["Si", 0.8333, 0.1667, 0.2118], ["C", 0.1667, 0.6667, 0.225], ["C", 0.3333, 0.0, 0.225], ["C", 0.1667, 0.1667, 0.225], ["C", 0.3333, 0.5, 0.225], ["C", 0.5, 0.8333, 0.225], ["C", 0.5, 0.3333, 0.225], ["C", 0.6667, 0.6667, 0.225], ["C", 0.8333, 0.0, 0.225], ["C", 0.6667, 0.1667, 0.225], ["C", 0.8333, 0.5, 0.225], ["C", 0.0, 0.8333, 0.225], ["C", 0.0, 0.3333, 0.225], ["H", 0.1667, 0.6667, 0.2475], ["H", 0.3333, 0.0, 0.2475], ["H", 0.1667, 0.1667, 0.2475], ["H", 0.3333, 0.5, 0.2475], ["H", 0.5, 0.8333, 0.2475], ["H", 0.5, 0.3333, 0.2475], ["H", 0.6667, 0.6667, 0.2475], ["H", 0.8333, 0.0, 0.2475], ["H", 0.6667, 0.1667, 0.2475], ["H", 0.8333, 0.5, 0.2475], ["H", 0.0, 0.8333, 0.2475], ["H", 0.0, 0.3333, 0.2475], ["Zn", 0.0624, 0.3244, 0.8514], ["O", 0.9451, 0.3384, 0.7063], ["O", 0.5345, 0.3791, 0.6496], ["Zn", 0.228, 0.9627, 0.6468], ["Zn", 0.6955, 0.9736, 0.7796], ["P", 0.9109, 0.8528, 0.8527], ["O", 0.6955, 0.8689, 0.9667], ["O", 0.8119, 0.6766, 0.6959], ["O", 0.3391, 0.0172, 0.8706], ["O", 0.0559, 0.8511, 0.7159], ["Zn", 0.629, 0.3159, 0.8439], ["O", 0.6392, 0.4055, 0.7643], ["O", 0.4539, 0.2322, 0.9211], ["O", 0.2549, 0.08, 0.8149], ["O", 0.7755, 0.824, 0.8687], ["O", 0.1886, 0.1818, 0.9192], ["O", 0.7617, 0.1484, 0.8001], ["Zn", 0.0656, 0.2573, 0.6966], ["O", 0.4649, 0.3404, 0.7097], ["O", 0.7094, 0.2254, 0.8633], ["P", 0.3951, 0.4376, 0.7138], ["Zn", 0.9937, 0.0302, 0.9039], ["O", 0.9967, 0.0305, 0.6115], ["P", 0.8387, 0.2809, 0.8832], ["O", 0.8739, 0.6301, 0.7759], ["O", 0.1776, 0.1179, 0.6498], ["P", 0.8289, 0.6904, 0.9303], ["P", 0.8295, 0.0088, 0.9545], ["O", 0.7359, 0.3847, 0.7006], ["O", 0.2641, 0.3908, 0.695], ["P", 0.0853, 0.1596, 0.6331], ["O", 0.1384, 0.9283, 0.7723], ["O", 0.4571, 0.3143, 0.8521], ["P", 0.7726, 0.4739, 0.7837], ["O", 0.1444, 0.8398, 0.6109], ["P", 0.3356, 0.508, 0.9521], ["O", 0.1808, 0.8176, 0.9657], ["O", 0.2844, 0.7986, 0.6488], ["O", 0.9176, 0.4526, 0.6616], ["O", 0.3387, 0.5214, 0.9217], ["O", 0.4425, 0.9414, 0.9117], ["Zn", 0.6364, 0.5015, 0.6827], ["Zn", 0.5598, 0.7625, 0.6852], ["O", 0.5322, 0.8329, 0.6499], ["O", 0.9684, 0.0123, 0.9667], ["O", 0.0142, 0.5013, 0.6113], ["O", 0.6662, 0.6778, 0.6528], ["P", 0.4134, 0.8198, 0.6317], ["O", 0.602, 0.9162, 0.7101], ["O", 0.7335, 0.4463, 0.8143], ["O", 0.2384, 0.9824, 0.9203], ["O", 0.5077, 0.0052, 0.9654], ["O", 0.0064, 0.3613, 0.8145], ["P", 0.2983, 0.1451, 0.9303], ["P", 0.9709, 0.7317, 0.6952], ["O", 0.444, 0.1105, 0.6484], ["P", 0.4018, 0.4185, 0.8421], ["O", 0.2984, 0.1426, 0.9637], ["O", 0.7788, 0.2636, 0.9138], ["O", 0.4284, 0.4515, 0.8109], ["P", 0.4941, 0.2484, 0.6324], ["Zn", 0.9359, 0.8175, 0.789], ["O", 0.0002, 0.1995, 0.6538], ["O", 0.6749, 0.6475, 0.9219], ["O", 0.8621, 0.3925, 0.7756], ["P", 0.5092, 0.9318, 0.7328], ["O", 0.8725, 0.9747, 0.7675], ["Zn", 0.3429, 0.8343, 0.9465], ["O", 0.198, 0.765, 0.8938], ["P", 0.3066, 0.9245, 0.8963], ["P", 0.898, 0.2854, 0.7919], ["O", 0.6806, 0.8112, 0.608], ["P", 0.2308, 0.0848, 0.7845], ["Zn", 0.0658, 0.6587, 0.6376], ["O", 0.361, 0.1761, 0.7665], ["O", 0.9438, 0.8394, 0.9222], ["Zn", 0.998, 0.6401, 0.8836], ["O", 0.0123, 0.4963, 0.9658], ["O", 0.0393, 0.7786, 0.6655], ["O", 0.8009, 0.6615, 0.6101], ["O", 0.8294, 0.1437, 0.9676], ["O", 0.9939, 0.5965, 0.7048], ["O", 0.8691, 0.58, 0.9179], ["O", 0.1602, 0.2982, 0.6125], ["Zn", 0.2462, 0.118, 0.8545], ["O", 0.8252, 0.6675, 0.9636], ["O", 0.3673, 0.2092, 0.6097], ["Zn", 0.2075, 0.8744, 0.7394], ["O", 0.6294, 0.2934, 0.6113], ["O", 0.0452, 0.1335, 0.729], ["O", 0.9556, 0.4405, 0.8766], ["O", 0.1999, 0.3737, 0.966], ["O", 0.525, 0.8684, 0.7612], ["O", 0.1258, 0.1544, 0.7807], ["Zn", 0.5813, 0.1561, 0.9341], ["Zn", 0.4454, 0.3922, 0.7746], ["O", 0.2366, 0.3192, 0.8487], ["O", 0.3414, 0.65, 0.9666], ["O", 0.8191, 0.1647, 0.61], ["O", 0.4687, 0.557, 0.8592], ["O", 0.3659, 0.4485, 0.7448], ["O", 0.5298, 0.5403, 0.6087], ["O", 0.475, 0.9524, 0.6105], ["O", 0.5548, 0.0913, 0.7373], ["O", 0.0395, 0.997, 0.8659], ["O", 0.8989, 0.8869, 0.8217], ["P", 0.6679, 0.6723, 0.6221], ["O", 0.5173, 0.5852, 0.7019], ["Zn", 0.9106, 0.3147, 0.6355], ["Zn", 0.5767, 0.2721, 0.7296], ["Zn", 0.8579, 0.4234, 0.9412], ["O", 0.3529, 0.6837, 0.611], ["O", 0.9212, 0.1978, 0.8784], ["O", 0.9693, 0.2474, 0.7659], ["Zn", 0.6129, 0.6588, 0.8856], ["P", 0.8935, 0.4335, 0.6938], ["O", 0.3471, 0.8437, 0.7245], ["P", 0.0015, 0.1209, 0.7588], ["O", 0.8268, 0.0158, 0.9237], ["O", 0.469, 0.5049, 0.9659], ["O", 0.6769, 0.3228, 0.9641], ["O", 0.9438, 0.7291, 0.8547]]}, "definitions": "The barrier for holes is the channel's valence edge less the insulator's, and that for electrons is the insulator's conduction edge less the channel's. By our own rule, the glass's valence edge passes over one filled level for every 20 anions, which in oxides usually puts it 0.2 to 0.7 eV under the highest, and with nitrogen can put it further. Its conduction edge passes over up to as many empty levels that are spread over fewer than ten atoms.", "run_times": ["r²SCAN and HSE06 on the channel's crystal (8 atoms): 8 s on 16 vCPUs (Intel Xeon).", "melt, quench and vibrations of the glass with PET-MAD, 6 runs (121 atoms): 2,062 to 3,114 s each on 4 vCPUs (AMD EPYC).", "r²SCAN relaxation of the glass in the DFT code, 6 runs (121 atoms): 176 to 872 s each on 16 vCPUs (AMD EPYC, Intel Xeon).", "levels of the glass in the DFT code, once with HSE06 and twice with dielectric-dependent PBE0, 6 runs (121 atoms): 403 to 931 s each on 16 vCPUs (AMD EPYC, Intel Xeon).", "melt and quench of the insulator on the channel with PET-MAD, 10 runs (290 atoms): 1,083 to 2,043 s each on 16 vCPUs (AMD EPYC, Intel Xeon).", "r²SCAN relaxation of the stack in the DFT code, 10 runs (386 atoms): 323 to 937 s each on 16 vCPUs (Intel Xeon)."]}